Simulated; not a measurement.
{"formula": "Y6As5P", "space_group": "C2/m", "property": "electric field gradients and quadrupole couplings", "method": {"name": "r²SCAN", "program": "dft", "known_error": "In our tests on 74 crystals, 83 quadrupole couplings of various elements lay typically 10% from the measured ones, and within 25% four times in five, though small ones can be far off."}, "notes": ["The gradients are for atoms at rest. Vzz is the tensor's principal value of largest size. A coupling is the size of eQVzz/h, for the isotope's tabulated quadrupole moment Q (Stone, IAEA, INDC(NDS)-0833, 2021). A site's number counts its element's sites in the structure's order."], "caution": "Some of these results are doubtful; see the notes after them.", "values": {"sites": {"Y1": {"Vzz_1e21_V_per_m2": 0.17, "asymmetry": 0.14}, "Y2": {"Vzz_1e21_V_per_m2": 0.19, "asymmetry": 0.18}, "As1": {"Vzz_1e21_V_per_m2": 0.67, "asymmetry": 0.65, "Vzz_axis": "towards a neighbouring Y", "isotope": "75As", "quadrupole_coupling_size_MHz": 5.07, "highest_NQR_line_MHz": 2.7}, "As2": {"Vzz_1e21_V_per_m2": -0.4, "asymmetry": 0.16, "Vzz_axis": "at 15° to its shortest bond (to Y)", "isotope": "75As", "quadrupole_coupling_size_MHz": 3.0, "highest_NQR_line_MHz": 1.5}, "As3": {"Vzz_1e21_V_per_m2": -0.2, "asymmetry": 0.06, "Vzz_axis": "at 50° to its shortest bond (to Y)", "isotope": "75As", "quadrupole_coupling_size_MHz": 1.5, "highest_NQR_line_MHz": 0.752}, "P": {"Vzz_1e21_V_per_m2": 0.01}}}, "structure": {"cell": {"a": 7.107, "b": 12.309, "c": 7.103, "beta": 109.47}, "sites": [["Y", "4i", 0.2532, 0, 0.7481], ["Y", "8j", 0.2474, 0.3352, 0.748], ["As", "2a", 0, 0, 0], ["As", "4g", 0, 0.3325, 0], ["As", "4h", 0, 0.1666, 0.5], ["P", "2d", 0, 0.5, 0.5]], "relaxed_in": "r²SCAN", "starting_structure": "a calculated one from the Alexandria database"}, "ground_state": {"method": "r²SCAN", "program": "dft", "energy_above_hull_meV_per_atom": 2, "magnetic_order": "none"}, "notes_on_the_results": {"notes": ["At As2, a coarser mesh of k-points changes the gradient by 5%.", "At As3, a coarser mesh of k-points changes the gradient by 12%.", "By Löwdin's projections, As1's p orbital along the axis of Vzz holds 1.36 electrons, and the two across it 1.36 each on average; As2's p orbital along the axis of Vzz holds 1.37 electrons, and the two across it 1.36 each on average; As3's p orbital along the axis of Vzz holds 1.37 electrons, and the two across it 1.36 each on average. These counts move charge from anions to cations, so they compare only between sites with like neighbours, and to about 0.03 electron. In our tests an imbalance of under 0.2 electron followed the gradient poorly.", "At Y1, Y2 and P, a coarser mesh of k-points may change the gradient by up to a quarter, or by 0.04 × 10²¹ V/m² where it is small.", "At P the asymmetry comes out as 0.67. Only Vzz is given as a value, and it shows only that the gradient is near zero, since in a metal so small a one may be mostly the k-mesh's noise."]}, "run_times": {"this_property": ["r²SCAN single point with electric field gradients, 2 runs (12 atoms): 13 s (288 k-points) and 22 s (9×9×9 k-mesh) on 16 vCPUs (AMD EPYC).", "r²SCAN single point (12 atoms, 288 k-points): 16 s on 16 vCPUs (AMD EPYC).", "Together these used 14 vCPU-minutes."]}}